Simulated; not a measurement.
{"formula": "EuAg5", "space_group": "P6/mmm", "property": "magnetic ground state among collinear orders", "method": {"name": "r²SCAN", "program": "dft", "known_error": "On compounds whose moments are Eu's in our tests, it told rightly whether a magnet has a net moment or is an antiferromagnet in 40 of 65, gave a net moment to 25 of the 51 antiferromagnets, and gave moments to all 6 that have no magnetic order. Its competing phases and elements may have used one too. Put on one zero, their energies agreed within 0.13 meV per atom in nine of ten, but about one magnetic run in fifty ended in another state."}, "notes": ["The moments are spins alone, and a site's is that within a sphere whose radius is about 0.4 of its atom's shortest bond.", "The polarisation is averaged over about 0.1 eV.", "Eu's filled 4f levels lie too high, and can add states of one spin at the Fermi level, so the polarisation may be far too large.", "r²SCAN puts Eu's filled 4f levels too high, which narrows the gap of a compound of divalent Eu or closes it, and its volume can be 5% too small.", "r²SCAN can choose the wrong magnetic order in a metal."], "caution": "Some of these results are doubtful; see the notes after them.", "values": {"magnetic_order": "ferromagnetic", "kind_of_order_is_decided_in_this_method": true, "net_moment_μB_per_formula_unit": 7.26, "magnetisation_T": 0.67, "site_moments_μB": {"Eu": 6.9}, "spin_polarisation_at_fermi_level_percent": 32, "list_of_orders": [{"order": "parallel spins", "energy_meV_per_magnetic_atom": 0}, {"order": "spins opposed in half of the Eu–Eu pairs at 4.65 Å and none at 5.62 Å", "energy_meV_per_magnetic_atom": 10.0}, {"order": "spins opposed in none of the Eu–Eu pairs at 4.65 Å and 2/3 at 5.62 Å", "energy_meV_per_magnetic_atom": 12.7}, {"order": "spins opposed in all of the Eu–Eu pairs at 4.65 Å and 2/3 at 5.62 Å", "energy_meV_per_magnetic_atom": 15.8}]}, "structure": {"cell": {"a": 5.635, "c": 4.629}, "sites": [["Eu", "1a", 0, 0, 0], ["Ag", "2c", "1/3", "2/3", 0], ["Ag", "3g", 0.5, 0, 0.5]], "relaxed_in": "r²SCAN", "starting_structure": "a measured one from the Crystallography Open Database"}, "ground_state": {"method": "r²SCAN", "program": "dft", "energy_above_hull_meV_per_atom": 0}, "notes_on_the_results": {"notes": ["By their coarse meshes of k-points, the list's energies can be several meV off.", "This is the lowest state found from five collinear starts. The list's distances and energies, per Eu, are from rougher runs with fewer k-points, on the structure relaxed from parallel spins. With the two compared states relaxed and with the full k-points, the best other state of short period lies 10.7 meV per Eu higher. An order that turns over less often, as with two layers up and two down, lies closer to parallel spins, at +6.0 meV per Eu with the full k-points, but isn't counted as the best other state. The list leaves out further states, from +18.4 up."]}}